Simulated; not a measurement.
{"formula": "Ca3Pt", "space_group": "Cmcm", "property": "optical response and colour of a metal", "method": {"name": "r²SCAN+rVV10", "program": "dft", "known_error": "In our tests on 21 metals, its reflectance near 633 nm missed the measured one by 4 percentage points in the median, but by 19 to 28 in copper, TiN and AuAl₂, and in an earlier test by 38 in VN."}, "notes": ["The spectrum is that of independent particles, without local fields or spin–orbit coupling. The free electrons' damping isn't calculated, but taken as 0.1 eV. The transitions between bands are smeared by 0.1 eV, and their lifetimes, which would smooth peaks and dips, are left out.", "A reflectance is a flat surface's at normal incidence, and the colour is that of its mirror reflection in daylight. They and ε are means over polarisations. The film is free-standing and has that mean ε, and the sunlight is AM1.5G. The sphere is far smaller than the wavelength, and a value for a range is a mean over photon energy.", "Local fields would change ε most for light polarised perpendicular to its layers.", "The lowest plasmon is taken as the first energy at which ε₁ rises through zero with an ε₂ under 2, or under 5 if that zero is sharp. The strongest peak of energy loss can lie far higher. Over 8 eV ε₁ often grazes zero, so the plasmon can be many eV wide, and another zero could have counted. Its energy hasn't been tested against measurement."], "caution": "The crystal's structure or ground state is in some doubt; see the notes after the results.", "values": {"unscreened_plasma_energy_of_free_electrons_eV": 2.66, "least_unscreened_plasma_energy_over_polarisations_eV": 2.13, "polarisation_of_plasmon_and_onset": "along b", "lowest_plasmon_eV": 9.43, "interband_onset_eV": null, "reflectance_percent": {"450 nm": 49, "550 nm": 62, "633 nm": 65, "650 nm": 66}, "permittivity_at_633_nm": {"ε1": -7.9, "ε2": 9.0}, "interband_ε2": {"0.5 eV": 68, "0.75 eV": 41, "1 eV": 34, "1.25 eV": 20, "1.5 eV": 14, "2 eV": 8.5, "3 eV": 3.4, "5 eV": 4.4}, "plasmonic_quality_−ε1/ε2_at_633_nm": 0.87, "colour_CIELAB": {"L*": 83, "a*": -1, "b*": 12, "C*": 12}, "sunlight_absorbed_by_an_opaque_piece_percent": 37, "daylight_through_a_10_nm_film_percent": 49, "width_of_hyperbolic_range_eV": 0.0, "absorption_of_a_small_sphere_in_water_um2_per_um3": {"400 to 700 nm": 47, "700 to 1350 nm": 6.6}, "mean_interband_ε2_from_800_to_2500_nm": 32}, "structure": {"cell": {"a": 4.107, "b": 12.71, "c": 9.26}, "sites": [["Ca", "4c", 0, 0.0787, 0.25], ["Ca", "8f", 0, 0.349, 0.0658], ["Pt", "4c", 0, 0.7429, 0.25]], "relaxed_in": "r²SCAN+rVV10", "starting_structure": "a calculated one from the Alexandria database"}, "ground_state": {"method": "r²SCAN+rVV10", "program": "dft", "energy_above_hull_meV_per_atom": 11, "magnetic_order": "none"}, "notes_on_the_results": {"notes": ["The free electrons' plasma energy is 2.66 eV (2.6 along a, 3.2 along b and 2.1 along c). The plasmon is given for light polarised along b, where the crystal conducts best. That polarisation's ε₁ first rises through zero at 3.25 eV, but with an ε₂ of 3.3 that is too damped to count as a plasmon. With such a loss a zero counts only if its width is under a fifth of its energy, and this one's width is 3.20 eV. The lowest zero that is sharp, or has little loss, is the plasmon at 9.43 eV.", "Up to 8 eV, the mean ε₂ of the transitions between bands has a local peak of 4.6 at 3.8 eV. For light polarised along b, the ε₂ of the transitions between bands is already over 1 at 0.3 eV, the lowest energy that is looked at, so no onset is given. A clear window, in which it stays under 1 just above the plasmon, is looked for only where the plasmon lies under 5 eV.", "At 633 nm, by axis, ε is −6.5 + 10i along a, −8.7 + 5.3i along b and −8.3 + 12i along c. Depending on the polarisation, it reflects 60% along a, 73% along b and 63% along c, a contrast of 14 points by the unrounded values.", "Between 0.5 and 5 eV, a small sphere of it in water absorbs with its most prominent peak at 2.80 eV, where its cross-section for each volume is 76 μm² per μm³ and ε is −3.2 + 3.1i for the polarisation that absorbs most. The sphere's plasmon needs ε₁ near −3.5 and a small ε₂.", "From 3.22 eV to 4.85 eV, ε₁ is negative for one polarisation and positive for another, and that is the widest of several such stretches. But to count as hyperbolic it has to be larger in size than ε₂ in both, and no such range is 0.05 eV wide. Within that stretch it comes nearest at 4.63 eV, where ε is −0.74 + 4.0i along a, 0.64 + 3.7i along b and −0.32 + 4.3i along c.", "The remaining notes are on the crystal's structure and ground state.", "Another structure of this formula, one built by analogy with a form of Ca₃Pd, in space group Pnma, lies 6 meV per atom below the crystal."]}, "run_times": {"this_property": ["r²SCAN+rVV10 single point with independent-particle optics (8 atoms, 288 k-points, 144-point k-mesh for the optics, 155 bands, k·p interpolation between the k-points): 2.5 min on 4 vCPUs (AMD EPYC)."]}}